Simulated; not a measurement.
{"formula": "C11H11NO3S2", "space_group": "P-1", "property": "electric field gradients and quadrupole couplings", "method": {"name": "r²SCAN+rVV10", "program": "dft", "known_error": "In our tests on 74 crystals, 83 quadrupole couplings of various elements lay typically 10% from the measured ones, and within 25% four times in five, though small ones can be far off."}, "notes": ["The gradients are for atoms at rest. Vzz is the tensor's principal value of largest size. A coupling is the size of eQVzz/h, for the isotope's tabulated quadrupole moment Q (Stone, IAEA, INDC(NDS)-0833, 2021). A site's number counts its element's sites in the structure's order.", "Our tests had no ²H, and no ¹⁴N in a molecule. Where water or a CH₃, NH₃ or NH₄ group turns, a measured coupling is an average, and can be far smaller."], "caution": "Some of these results are doubtful; see the notes after them.", "structure": {"cell": {"a": 7.567, "b": 8.481, "c": 9.393, "alpha": 74.31, "beta": 84.95, "gamma": 77.49}, "sites": [["C", "2i", 0.0064, 0.0223, 0.2318], ["C", "2i", -0.0048, 0.5207, 0.1904], ["C", "2i", 0.022, 0.8624, 0.2039], ["C", "2i", 0.1623, 0.9102, 0.6902], ["C", "2i", 0.1462, 0.8183, 0.5905], ["C", "2i", 0.1797, 0.7804, 0.1492], ["C", "2i", 0.3333, 0.9317, 0.7169], ["C", "2i", 0.2981, 0.7481, 0.5191], ["C", "2i", 0.4679, 0.2869, 0.9597], ["C", "2i", 0.4879, 0.8556, 0.6517], ["C", "2i", 0.467, 0.765, 0.5533], ["H", "2i", 0.039, 0.4748, 0.6955], ["H", "2i", 0.0155, 0.3918, 0.1827], ["H", "2i", 0.1106, 0.3997, 0.8831], ["H", "2i", 0.0896, 0.2016, 0.7623], ["H", "2i", 0.0131, 0.8035, 0.5693], ["H", "2i", 0.3467, 1.0039, 0.7932], ["H", "2i", 0.3535, 0.2269, 1.0034], ["H", "2i", 0.2877, 0.6796, 0.4396], ["H", "2i", 0.3785, 0.1325, 0.3248], ["H", "2i", 0.4264, 0.3953, 0.8676], ["H", "2i", 0.5186, 0.3232, 1.0486], ["O", "2i", 0.1278, 0.1055, 0.1996], ["O", "2i", 0.2231, 0.3124, 0.4782], ["O", "2i", 0.3945, 0.3729, 0.6199], ["N", "2i", 0.3729, 0.3121, 0.5194], ["S", "2i", 0.2089, 0.5785, 0.1313], ["S", "2i", 0.3676, 0.873, 0.0998]], "relaxed_in": "r²SCAN+rVV10", "starting_structure": "a measured one from the Crystallography Open Database"}, "values": {"sites": {"C1": {"Vzz_1e21_V_per_m2": 3.87, "asymmetry": 0.32}, "C2": {"Vzz_1e21_V_per_m2": 2.98, "asymmetry": 0.09}, "C3": {"Vzz_1e21_V_per_m2": -0.71, "asymmetry": 0.73}, "C4": {"Vzz_1e21_V_per_m2": 3.3, "asymmetry": 0.18}, "C5": {"Vzz_1e21_V_per_m2": 3.22, "asymmetry": 0.15}, "C6": {"Vzz_1e21_V_per_m2": -2.58, "asymmetry": 0.58}, "C7": {"Vzz_1e21_V_per_m2": 2.94, "asymmetry": 0.07}, "C8": {"Vzz_1e21_V_per_m2": 3.4, "asymmetry": 0.26}, "C9": {"Vzz_1e21_V_per_m2": 2.57, "asymmetry": 0.03}, "C10": {"Vzz_1e21_V_per_m2": 3.4, "asymmetry": 0.28}, "C11": {"Vzz_1e21_V_per_m2": -3.09, "asymmetry": 0.68}, "H1": {"Vzz_1e21_V_per_m2": 2.75, "asymmetry": 0.03, "isotope": "2H", "quadrupole_coupling_size_MHz": 0.19, "highest_NQR_line_MHz": 0.144}, "H2": {"Vzz_1e21_V_per_m2": 2.63, "asymmetry": 0.05, "isotope": "2H", "quadrupole_coupling_size_MHz": 0.182, "highest_NQR_line_MHz": 0.139}, "H3": {"Vzz_1e21_V_per_m2": 2.83, "asymmetry": 0.03, "isotope": "2H", "quadrupole_coupling_size_MHz": 0.196, "highest_NQR_line_MHz": 0.148}, "H4": {"Vzz_1e21_V_per_m2": 2.92, "asymmetry": 0.13, "isotope": "2H", "quadrupole_coupling_size_MHz": 0.202, "highest_NQR_line_MHz": 0.158}, "H5": {"Vzz_1e21_V_per_m2": 2.8, "asymmetry": 0.05, "isotope": "2H", "quadrupole_coupling_size_MHz": 0.194, "highest_NQR_line_MHz": 0.147}, "H6": {"Vzz_1e21_V_per_m2": 2.84, "asymmetry": 0.06, "isotope": "2H", "quadrupole_coupling_size_MHz": 0.196, "highest_NQR_line_MHz": 0.15}, "H7": {"Vzz_1e21_V_per_m2": 2.68, "asymmetry": 0.05, "isotope": "2H", "quadrupole_coupling_size_MHz": 0.186, "highest_NQR_line_MHz": 0.141}, "H8": {"Vzz_1e21_V_per_m2": 2.9, "asymmetry": 0.04, "isotope": "2H", "quadrupole_coupling_size_MHz": 0.2, "highest_NQR_line_MHz": 0.152}, "H9": {"Vzz_1e21_V_per_m2": 2.72, "asymmetry": 0.04, "isotope": "2H", "quadrupole_coupling_size_MHz": 0.188, "highest_NQR_line_MHz": 0.143}, "H10": {"Vzz_1e21_V_per_m2": 2.78, "asymmetry": 0.02, "isotope": "2H", "quadrupole_coupling_size_MHz": 0.192, "highest_NQR_line_MHz": 0.145}, "H11": {"Vzz_1e21_V_per_m2": 2.79, "asymmetry": 0.03, "isotope": "2H", "quadrupole_coupling_size_MHz": 0.193, "highest_NQR_line_MHz": 0.146}, "O1": {"Vzz_1e21_V_per_m2": -15.7, "asymmetry": 0.06, "isotope": "17O", "quadrupole_coupling_size_MHz": 9.74, "highest_NQR_line_MHz": 2.92}, "O2": {"Vzz_1e21_V_per_m2": -22.1, "asymmetry": 0.68, "isotope": "17O", "quadrupole_coupling_size_MHz": 13.7, "highest_NQR_line_MHz": 3.82}, "O3": {"Vzz_1e21_V_per_m2": -22.2, "asymmetry": 0.67, "isotope": "17O", "quadrupole_coupling_size_MHz": 13.7, "highest_NQR_line_MHz": 3.84}, "N": {"Vzz_1e21_V_per_m2": -2.49, "asymmetry": 0.13, "Vzz_axis": "at 62° to its shortest bond (to O)", "isotope": "14N", "quadrupole_coupling_size_MHz": 1.23, "highest_NQR_line_MHz": 0.964}, "S1": {"Vzz_1e21_V_per_m2": 19.8, "asymmetry": 0.93, "isotope": "33S", "quadrupole_coupling_size_MHz": 33.3, "highest_NQR_line_MHz": 18.9}, "S2": {"Vzz_1e21_V_per_m2": -19.8, "asymmetry": 0.93, "isotope": "33S", "quadrupole_coupling_size_MHz": 33.2, "highest_NQR_line_MHz": 18.8}}}, "ground_state": {"method": "r²SCAN+rVV10", "program": "dft", "energy_above_hull_meV_per_atom": 328, "magnetic_order": "none"}, "notes_on_the_results": {"notes": ["By Löwdin's projections, N's p orbital along the axis of Vzz holds 1.13 electrons, and the two across it 1.06 each on average. These counts move charge from anions to cations, so they compare only between sites with like neighbours, and to about 0.03 electron. In our tests an imbalance of under 0.2 electron followed the gradient poorly.", "Where the asymmetry is near 1, Vzz's sign and axis say little.", "The remaining notes are on the crystal's structure and ground state.", "The crystal's relaxation moved far from the starting structure.", "Its volume ends 5% smaller than in the measured structure from which it began. The calculation leaves out thermal and zero-point expansion.", "In our tests on crystals of molecules, so narrow a gap in r²SCAN+rVV10 was typically 25 to 40% narrower than HSE06's, which may itself be too narrow."]}, "run_times": {"this_property": ["r²SCAN+rVV10 single point with electric field gradients (56 atoms, 75 k-points): 23 s on 16 vCPUs (AMD EPYC).", "r²SCAN+rVV10 single point (56 atoms, 75 k-points): 39 s on 16 vCPUs (AMD EPYC).", "Together these used 17 vCPU-minutes."]}}